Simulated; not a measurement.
{"material": "amorphous Hf₀.₇Al₀.₃O₁.₃₅N₀.₃₄ on InP", "family": "amorphous insulators on silicon, germanium and other cubic channels", "design": {"channel": "InP", "host": "Hf", "guest": "Al", "share": 0.3, "nitrogen": 0.2}, "what": "one periodic stack of amorphous Hf₀.₇Al₀.₃O₁.₃₅N₀.₃₄ and InP(001), with two interfaces", "formula": "Al17Hf39In48N21O84P40", "method": "A stack is periodic, with two abrupt interfaces on InP(001), and has no native oxide, interlayer, hydrogen or fixed charge. Both of the channel's faces end in In. The insulator has just enough extra anions to take the electrons of the faces' cut bonds. The insulator was melted and quenched between the faces by the learned potential PET-MAD, with every mass set to 25 u, under restraints that keep the channel whole, its back bonds free of anions, the anions apart and the film unpolarised. Then r²SCAN relaxed it for up to about eight steps at one k-point, with the channel's inner planes held, and lined up the two sides by the potentials at their atoms. The insulator's edges are medians over 6 cells of the glass alone, which PET-MAD quenched and r²SCAN relaxed. They are from PBE0 with 1/ε∞ of exact exchange, in one snapshot of PET-MAD's zero-point and 300 K vibrations. The channel's edges are HSE06's at r²SCAN's lattice, with the valence edge raised as spin–orbit coupling raises r²SCAN's. The code is our DFT code, but for the channel's lattice and spin–orbit shift and the glass's ε∞, which are VASP's.", "check_against_measurements": {"summary": "This method failed its check, against internal photoemission from one group on 12 channels and photoemission from seven groups on silicon. Between channels, a change in the insulator's conduction edge over the channel's valence edge was 0.68 eV off (root mean square), where 0.5 was allowed and predicting no change gives 0.70. A change of insulator was 0.69 eV off for electrons, against 0.64, and 0.87 for holes, against 0.92. Without silica, both were about twice as far off as predicting no change. Against internal photoemission, the conduction edges of insulators other than silica lay 0.5 eV too low on silicon, on average, and 0.5 eV too high on germanium. Barriers for holes were 0.7 eV too high on average, and Al₂O₃'s and HfO₂'s on silicon 0.9 to 2.3 eV too high. Nine of the alloy channels weren't compared, SiGe among them. The channel's gap, which the barrier for electrons subtracts, is unchecked, as are the density, the permittivity and the bonds.", "properties": {}}, "caveats": ["The potential feels no long-range field, and it sets where the ions near the interface end up, and so the interface's dipole. Melting eight pairs again in r²SCAN moved their mean barriers by up to 0.7 eV, and the standard errors leave that out.", "A stack has a gap if r²SCAN gives it over 0.3 eV at its one k-point. The others are averaged in, and the mean is unsound if they are the majority.", "By our own rule, a cell is partly crystallised if its cations' strongest Bragg peak is over half a perfect crystal's. Glassy ones have 0.15 to 0.4 of it, and some lie between.", "The hybrid's gaps of these glasses can miss those of real films by about 2 eV either way. Silica's is 9.9 eV against a measured 8.9 (Afanas'ev and Stesmans, 2000)."], "this_stack": {"electron_barrier_ev": 2.852, "hole_barrier_ev": 0.716, "r2scan_gap_at_one_k_point_ev": 1.415}, "mean_of_all_stacks": {"electron_barrier_ev": 2.353, "hole_barrier_ev": 1.218, "percent_with_a_gap": 90.0}, "partly_crystallised": false, "strongest_bragg_peak_of_the_cations": 0.18, "mean_atom_of_the_channel_faces": {"bonds_to_insulator_anions": 2.188, "bonds_to_insulator_cations": 0.25, "bonds_along_the_face": 0.0, "share_with_under_four_bonds": 0.062}, "largest_force_left_ev_angstrom": 0.415, "quench_ps": 13.8, "structure_from_learned_potential": {"lattice_angstrom": [[11.81, 0.0, 0.0], [0.0, 11.81, 0.0], [0.0, 0.0, 32.284]], "sites_fractional": [["In", 0.9853, 0.0188, 0.4563], ["In", 0.2221, 0.2445, 0.4573], ["In", 0.0033, 0.5034, 0.4589], ["In", 0.1929, 0.7447, 0.4588], ["In", 0.481, 0.9714, 0.4604], ["In", 0.7637, 0.2945, 0.4585], ["In", 0.4467, 0.4751, 0.4494], ["In", 0.7556, 0.771, 0.4566], ["P", 0.1181, 0.3779, 0.4093], ["P", 0.3668, 0.1164, 0.4185], ["P", 0.1085, 0.888, 0.4108], ["P", 0.3537, 0.6385, 0.4138], ["P", 0.6131, 0.3787, 0.4126], ["P", 0.8605, 0.1417, 0.4112], ["P", 0.6168, 0.8748, 0.4096], ["P", 0.8687, 0.627, 0.4145], ["In", 0.9973, 0.2497, 0.3649], ["In", 0.2489, 0.999, 0.366], ["In", 0.9933, 0.7472, 0.3659], ["In", 0.2472, 0.5006, 0.3652], ["In", 0.4957, 0.2419, 0.3674], ["In", 0.7479, 0.0015, 0.3659], ["In", 0.4943, 0.7443, 0.3658], ["In", 0.7469, 0.5018, 0.3664], ["P", 0.125, 0.125, 0.3201], ["P", 0.375, 0.375, 0.3201], ["P", 0.125, 0.625, 0.3201], ["P", 0.375, 0.875, 0.3201], ["P", 0.625, 0.125, 0.3201], ["P", 0.875, 0.375, 0.3201], ["P", 0.625, 0.625, 0.3201], ["P", 0.875, 0.875, 0.3201], ["In", 0.0, 0.0, 0.2744], ["In", 0.25, 0.25, 0.2744], ["In", 0.0, 0.5, 0.2744], ["In", 0.25, 0.75, 0.2744], ["In", 0.5, 0.0, 0.2744], ["In", 0.75, 0.25, 0.2744], ["In", 0.5, 0.5, 0.2744], ["In", 0.75, 0.75, 0.2744], ["P", 0.125, 0.375, 0.2286], ["P", 0.375, 0.125, 0.2286], ["P", 0.125, 0.875, 0.2286], ["P", 0.375, 0.625, 0.2286], ["P", 0.625, 0.375, 0.2286], ["P", 0.875, 0.125, 0.2286], ["P", 0.625, 0.875, 0.2286], ["P", 0.875, 0.625, 0.2286], ["In", 0.0, 0.25, 0.1829], ["In", 0.25, 0.0, 0.1829], ["In", 0.0, 0.75, 0.1829], ["In", 0.25, 0.5, 0.1829], ["In", 0.5, 0.25, 0.1829], ["In", 0.75, 0.0, 0.1829], ["In", 0.5, 0.75, 0.1829], ["In", 0.75, 0.5, 0.1829], ["P", 0.125, 0.125, 0.1372], ["P", 0.375, 0.375, 0.1372], ["P", 0.125, 0.625, 0.1372], ["P", 0.375, 0.875, 0.1372], ["P", 0.625, 0.125, 0.1372], ["P", 0.875, 0.375, 0.1372], ["P", 0.625, 0.625, 0.1372], ["P", 0.875, 0.875, 0.1372], ["In", 0.9984, 0.0027, 0.0933], ["In", 0.2573, 0.2526, 0.0874], ["In", 0.0113, 0.4902, 0.0899], ["In", 0.2559, 0.7449, 0.0935], ["In", 0.5034, 0.9979, 0.0929], ["In", 0.755, 0.2493, 0.0901], ["In", 0.5087, 0.4926, 0.0906], ["In", 0.7587, 0.7378, 0.09], ["P", 0.1443, 0.3828, 0.0367], ["P", 0.3951, 0.1244, 0.0417], ["P", 0.1304, 0.8786, 0.0535], ["P", 0.3869, 0.6257, 0.0489], ["P", 0.6478, 0.3807, 0.0381], ["P", 0.8907, 0.1327, 0.0423], ["P", 0.6283, 0.8725, 0.0483], ["P", 0.8844, 0.6051, 0.0436], ["In", 0.0356, 0.2366, 0.9923], ["In", 0.2581, 0.989, 0.0052], ["In", 0.0164, 0.7478, 0.0086], ["In", 0.2574, 0.5419, 0.9941], ["In", 0.5518, 0.2225, 0.9992], ["In", 0.7756, 0.9819, 0.0078], ["In", 0.4902, 0.7657, 0.0024], ["In", 0.8002, 0.4719, 0.9849], ["Al", 0.1448, 0.738, 0.6806], ["N", 0.1945, 0.5897, 0.8208], ["Hf", 0.9579, 0.8374, 0.8523], ["Hf", 0.5475, 0.6836, 0.6968], ["O", 0.1452, 0.9057, 0.9484], ["Al", 0.2629, 0.7315, 0.8453], ["O", 0.6368, 0.7069, 0.5012], ["O", 0.673, 0.3072, 0.6284], ["Hf", 0.1618, 0.4184, 0.5995], ["Hf", 0.6082, 0.2367, 0.6846], ["N", 0.3102, 0.7711, 0.8994], ["Hf", 0.8293, 0.0897, 0.6928], ["Hf", 0.179, 0.969, 0.8243], ["O", 0.0368, 0.3714, 0.5567], ["Al", 0.2336, 0.7836, 0.9485], ["O", 0.8954, 0.6529, 0.5447], ["O", 0.1097, 0.3056, 0.7155], ["O", 0.6418, 0.8108, 0.8014], ["O", 0.4906, 0.8554, 0.6774], ["O", 0.2489, 0.2934, 0.5609], ["Hf", 0.4692, 0.8063, 0.7977], ["O", 0.1211, 0.7934, 0.8326], ["O", 0.3367, 0.8381, 0.9845], ["N", 0.4563, 0.606, 0.6533], ["Hf", 0.3399, 0.1523, 0.5867], ["N", 0.7807, 0.9802, 0.743], ["Al", 0.8867, 0.0821, 0.6011], ["O", 0.4948, 0.4956, 0.5107], ["Hf", 0.1235, 0.9625, 0.7237], ["Al", 0.4378, 0.3442, 0.7511], ["O", 0.4905, 0.1148, 0.7181], ["O", 0.1675, 0.3231, 0.8053], ["O", 0.0419, 0.6263, 0.6738], ["O", 0.8986, 0.1875, 0.6404], ["O", 0.4765, 0.1728, 0.8055], ["N", 0.5951, 0.0127, 0.8663], ["N", 0.0966, 0.6274, 0.4903], ["O", 0.7409, 0.1556, 0.8128], ["O", 0.0553, 0.0807, 0.6096], ["O", 0.2348, 0.2242, 0.6377], ["Hf", 0.1804, 0.431, 0.8497], ["Al", 0.6029, 0.0377, 0.9229], ["Hf", 0.3481, 0.1555, 0.6814], ["Al", 0.855, 0.7742, 0.5727], ["N", 0.3259, 0.8803, 0.8243], ["N", 0.2624, 0.0039, 0.5692], ["O", 0.0194, 0.9502, 0.7869], ["O", 0.0293, 0.3565, 0.6426], ["Hf", 0.8676, 0.0357, 0.7915], ["Hf", 0.7623, 0.0174, 0.525], ["O", 0.9213, 0.3585, 0.9613], ["Al", 0.6605, 0.8685, 0.8523], ["Hf", 0.785, 0.7898, 0.939], ["Hf", 0.0731, 0.1904, 0.6598], ["O", 0.1604, 0.8666, 0.5137], ["Hf", 0.4748, 0.3974, 0.8547], ["N", 0.6683, 0.0753, 0.6752], ["O", 0.039, 0.9858, 0.8678], ["O", 0.5986, 0.9716, 0.5101], ["O", 0.8462, 0.508, 0.6174], ["Hf", 0.36, 0.9178, 0.6436], ["O", 0.5318, 0.6618, 0.5676], ["O", 0.9299, 0.7972, 0.909], ["O", 0.4479, 0.6867, 0.7478], ["O", 0.8803, 0.7378, 0.7155], ["O", 0.4137, 0.4274, 0.798], ["O", 0.837, 0.5375, 0.8534], ["Hf", 0.7174, 0.5702, 0.8912], ["Al", 0.8639, 0.5379, 0.8004], ["Al", 0.9548, 0.3133, 0.9096], ["O", 0.3672, 0.5749, 0.9465], ["Hf", 0.086, 0.9853, 0.5577], ["Hf", 0.6631, 0.2438, 0.5701], ["O", 0.013, 0.1828, 0.9258], ["O", 0.4625, 0.0038, 0.9357], ["N", 0.3351, 0.4875, 0.5919], ["O", 0.3378, 0.3606, 0.4818], ["O", 0.4291, 0.8426, 0.586], ["Al", 0.6038, 0.5793, 0.5299], ["O", 0.0504, 0.3976, 0.8837], ["O", 0.9215, 0.7199, 0.8043], ["O", 0.71, 0.9515, 0.9464], ["O", 0.7096, 0.4847, 0.5423], ["Hf", 0.3331, 0.5671, 0.7722], ["O", 0.9563, 0.1941, 0.7985], ["N", 0.5504, 0.5367, 0.8751], ["Al", 0.6982, 0.2866, 0.9064], ["O", 0.8125, 0.3907, 0.7908], ["N", 0.4235, 0.0763, 0.6329], ["O", 0.8323, 0.2796, 0.8778], ["O", 0.723, 0.1861, 0.5092], ["O", 0.1503, 0.7836, 0.7363], ["Hf", 0.0744, 0.473, 0.7033], ["Hf", 0.3778, 0.6599, 0.6006], ["Hf", 0.8544, 0.6258, 0.6715], ["O", 0.3794, 0.4641, 0.7234], ["O", 0.2655, 0.7557, 0.6465], ["N", 0.8965, 0.3799, 0.4904], ["O", 0.4498, 0.3027, 0.6638], ["O", 0.0852, 0.1604, 0.4893], ["N", 0.0007, 0.8433, 0.5793], ["Hf", 0.5608, 0.8235, 0.543], ["Hf", 0.1222, 0.05, 0.9189], ["N", 0.2568, 0.0052, 0.6867], ["Hf", 0.3902, 0.3807, 0.5431], ["Al", 0.3026, 0.868, 0.5434], ["O", 0.8507, 0.7491, 0.6274], ["Hf", 0.0828, 0.67, 0.7797], ["O", 0.0628, 0.8629, 0.6716], ["Hf", 0.781, 0.7697, 0.7627], ["N", 0.7804, 0.2751, 0.7015], ["Al", 0.8368, 0.2695, 0.8209], ["O", 0.1494, 0.6755, 0.9726], ["O", 0.2082, 0.464, 0.6609], ["O", 0.093, 0.5657, 0.5849], ["Hf", 0.0898, 0.6969, 0.5478], ["Hf", 0.964, 0.2509, 0.5265], ["O", 0.754, 0.5963, 0.7692], ["Al", 0.5988, 0.1413, 0.8337], ["N", 0.486, 0.2476, 0.5609], ["O", 0.7219, 0.7508, 0.8814], ["O", 0.893, 0.4661, 0.6957], ["N", 0.018, 0.0985, 0.7123], ["O", 0.6589, 0.7988, 0.7191], ["O", 0.2601, 0.7245, 0.5583], ["O", 0.5963, 0.2741, 0.866], ["O", 0.3904, 0.6638, 0.8227], ["O", 0.5144, 0.8079, 0.8644], ["O", 0.7868, 0.6213, 0.9472], ["O", 0.8724, 0.8404, 0.9905], ["Hf", 0.8712, 0.4828, 0.5567], ["O", 0.7342, 0.8563, 0.5582], ["O", 0.7327, 0.0935, 0.5829], ["Hf", 0.4004, 0.9298, 0.8841], ["O", 0.8137, 0.9197, 0.8338], ["O", 0.6402, 0.181, 0.9424], ["O", 0.8436, 0.9169, 0.4809], ["O", 0.187, 0.5716, 0.7376], ["O", 0.7087, 0.4209, 0.9283], ["O", 0.9907, 0.5297, 0.7686], ["O", 0.4122, 0.8548, 0.5044], ["O", 0.2532, 0.0411, 0.8788], ["O", 0.1704, 0.1203, 0.9755], ["O", 0.8355, 0.3071, 0.5726], ["Al", 0.398, 0.0983, 0.7674], ["Al", 0.9554, 0.8619, 0.6357], ["Hf", 0.7336, 0.4268, 0.7346], ["N", 0.9293, 0.0738, 0.5427], ["Hf", 0.3779, 0.4552, 0.6601], ["Hf", 0.5972, 0.9658, 0.7147], ["O", 0.8691, 0.9797, 0.6417], ["O", 0.336, 0.2345, 0.7425], ["O", 0.4758, 0.9555, 0.7649], ["O", 0.6905, 0.5753, 0.6908], ["Hf", 0.1123, 0.2091, 0.7663], ["N", 0.219, 0.0657, 0.7737], ["Hf", 0.8424, 0.3493, 0.6457], ["N", 0.5858, 0.3498, 0.7363], ["O", 0.5686, 0.7254, 0.9469], ["O", 0.3244, 0.395, 0.8785], ["Hf", 0.4573, 0.6613, 0.9066]]}, "structure_after_r2scan": {"lattice_angstrom": [[11.81, 0.0, 0.0], [0.0, 11.81, 0.0], [0.0, 0.0, 32.284]], "sites_fractional": [["In", 0.9878, 0.0183, 0.4551], ["In", 0.2229, 0.244, 0.4596], ["In", 0.0046, 0.5025, 0.459], ["In", 0.1942, 0.7463, 0.4589], ["In", 0.4856, 0.9709, 0.4612], ["In", 0.7652, 0.3002, 0.4583], ["In", 0.4495, 0.4767, 0.4494], ["In", 0.7603, 0.7709, 0.4562], ["P", 0.1217, 0.3771, 0.4099], ["P", 0.368, 0.1164, 0.4196], ["P", 0.1099, 0.888, 0.41], ["P", 0.355, 0.6401, 0.4142], ["P", 0.6128, 0.3796, 0.4117], ["P", 0.8612, 0.1436, 0.4112], ["P", 0.6197, 0.8756, 0.4098], ["P", 0.8706, 0.6262, 0.4137], ["In", 0.9992, 0.2506, 0.3653], ["In", 0.2509, 0.0004, 0.3664], ["In", 0.9943, 0.7475, 0.3658], ["In", 0.2487, 0.5017, 0.3658], ["In", 0.4949, 0.2407, 0.3679], ["In", 0.7491, 0.003, 0.3663], ["In", 0.4961, 0.7457, 0.3663], ["In", 0.7475, 0.5021, 0.3662], ["P", 0.125, 0.125, 0.3201], ["P", 0.375, 0.375, 0.3201], ["P", 0.125, 0.625, 0.3201], ["P", 0.375, 0.875, 0.3201], ["P", 0.625, 0.125, 0.3201], ["P", 0.875, 0.375, 0.3201], ["P", 0.625, 0.625, 0.3201], ["P", 0.875, 0.875, 0.3201], ["In", 0.0, 0.0, 0.2744], ["In", 0.25, 0.25, 0.2744], ["In", 0.0, 0.5, 0.2744], ["In", 0.25, 0.75, 0.2744], ["In", 0.5, 0.0, 0.2744], ["In", 0.75, 0.25, 0.2744], ["In", 0.5, 0.5, 0.2744], ["In", 0.75, 0.75, 0.2744], ["P", 0.125, 0.375, 0.2286], ["P", 0.375, 0.125, 0.2286], ["P", 0.125, 0.875, 0.2286], ["P", 0.375, 0.625, 0.2286], ["P", 0.625, 0.375, 0.2286], ["P", 0.875, 0.125, 0.2286], ["P", 0.625, 0.875, 0.2286], ["P", 0.875, 0.625, 0.2286], ["In", 0.0, 0.25, 0.1829], ["In", 0.25, 0.0, 0.1829], ["In", 0.0, 0.75, 0.1829], ["In", 0.25, 0.5, 0.1829], ["In", 0.5, 0.25, 0.1829], ["In", 0.75, 0.0, 0.1829], ["In", 0.5, 0.75, 0.1829], ["In", 0.75, 0.5, 0.1829], ["P", 0.125, 0.125, 0.1372], ["P", 0.375, 0.375, 0.1372], ["P", 0.125, 0.625, 0.1372], ["P", 0.375, 0.875, 0.1372], ["P", 0.625, 0.125, 0.1372], ["P", 0.875, 0.375, 0.1372], ["P", 0.625, 0.625, 0.1372], ["P", 0.875, 0.875, 0.1372], ["In", 0.9958, 0.0051, 0.0935], ["In", 0.257, 0.2499, 0.0881], ["In", 0.0083, 0.4902, 0.0912], ["In", 0.2625, 0.7401, 0.0929], ["In", 0.5057, 0.9937, 0.0915], ["In", 0.7534, 0.2496, 0.0901], ["In", 0.5027, 0.4975, 0.0892], ["In", 0.755, 0.7385, 0.0893], ["P", 0.1362, 0.3785, 0.0401], ["P", 0.389, 0.1184, 0.042], ["P", 0.1297, 0.876, 0.0573], ["P", 0.3913, 0.6324, 0.0444], ["P", 0.6418, 0.3797, 0.0402], ["P", 0.8878, 0.1324, 0.0423], ["P", 0.6239, 0.866, 0.0438], ["P", 0.8788, 0.6026, 0.0452], ["In", 0.0298, 0.2384, 0.9922], ["In", 0.2476, 0.9824, 0.0058], ["In", 0.0147, 0.7446, 0.0141], ["In", 0.2399, 0.5382, 0.9997], ["In", 0.5431, 0.2235, 0.002], ["In", 0.779, 0.9773, 0.0079], ["In", 0.4874, 0.7805, 0.9887], ["In", 0.7893, 0.4715, 0.9862], ["Al", 0.1512, 0.731, 0.6802], ["N", 0.1903, 0.5983, 0.8174], ["Hf", 0.9613, 0.8466, 0.8518], ["Hf", 0.5535, 0.6801, 0.6969], ["O", 0.1416, 0.911, 0.9497], ["Al", 0.256, 0.7319, 0.8422], ["O", 0.6446, 0.7054, 0.5005], ["O", 0.681, 0.302, 0.6294], ["Hf", 0.1704, 0.4058, 0.5948], ["Hf", 0.6135, 0.2303, 0.6852], ["N", 0.2953, 0.7549, 0.8994], ["Hf", 0.8338, 0.084, 0.6942], ["Hf", 0.1833, 0.9731, 0.8264], ["O", 0.0478, 0.3498, 0.5532], ["Al", 0.2168, 0.7804, 0.9479], ["O", 0.9002, 0.6514, 0.5459], ["O", 0.1104, 0.2922, 0.7135], ["O", 0.6481, 0.8094, 0.8018], ["O", 0.4994, 0.848, 0.6795], ["O", 0.2629, 0.2871, 0.5584], ["Hf", 0.47, 0.8029, 0.7981], ["O", 0.1187, 0.7989, 0.8295], ["O", 0.3192, 0.8271, 0.9855], ["N", 0.4724, 0.6009, 0.6506], ["Hf", 0.3497, 0.1447, 0.5861], ["N", 0.7784, 0.9808, 0.7446], ["Al", 0.8933, 0.0751, 0.6025], ["O", 0.51, 0.4896, 0.5092], ["Hf", 0.1371, 0.9533, 0.7239], ["Al", 0.4358, 0.3521, 0.7457], ["O", 0.4979, 0.1102, 0.7188], ["O", 0.1471, 0.3161, 0.8005], ["O", 0.0537, 0.6184, 0.6692], ["O", 0.9061, 0.1817, 0.6412], ["O", 0.4634, 0.1756, 0.8105], ["N", 0.5813, 0.0061, 0.8709], ["N", 0.096, 0.6289, 0.4892], ["O", 0.7233, 0.1474, 0.8171], ["O", 0.0613, 0.0658, 0.6112], ["O", 0.2413, 0.2125, 0.6361], ["Hf", 0.1361, 0.4386, 0.8395], ["Al", 0.6031, 0.0218, 0.927], ["Hf", 0.3545, 0.1495, 0.6813], ["Al", 0.8595, 0.7694, 0.5752], ["N", 0.3255, 0.8778, 0.8257], ["N", 0.2691, 0.0021, 0.5663], ["O", 0.0123, 0.9625, 0.7931], ["O", 0.0389, 0.3488, 0.6391], ["Hf", 0.8532, 0.0321, 0.7958], ["Hf", 0.7695, 0.012, 0.5261], ["O", 0.9105, 0.3585, 0.9626], ["Al", 0.6574, 0.866, 0.8543], ["Hf", 0.8073, 0.7844, 0.9377], ["Hf", 0.0799, 0.181, 0.6594], ["O", 0.165, 0.8613, 0.5133], ["Hf", 0.4428, 0.3711, 0.8496], ["N", 0.6742, 0.0681, 0.6761], ["O", 0.0457, 0.9901, 0.8717], ["O", 0.6056, 0.9724, 0.51], ["O", 0.8569, 0.5035, 0.6194], ["Hf", 0.3708, 0.9079, 0.6454], ["O", 0.5394, 0.6595, 0.5656], ["O", 0.9463, 0.7785, 0.9063], ["O", 0.4507, 0.6837, 0.7468], ["O", 0.9074, 0.7022, 0.7254], ["O", 0.4069, 0.4288, 0.7929], ["O", 0.7859, 0.5379, 0.8626], ["Hf", 0.6665, 0.5749, 0.9003], ["Al", 0.8403, 0.5172, 0.8138], ["Al", 0.9396, 0.3131, 0.9107], ["O", 0.3229, 0.5192, 0.9459], ["Hf", 0.0913, 0.9803, 0.5581], ["Hf", 0.6738, 0.2413, 0.5713], ["O", 0.0152, 0.1899, 0.9262], ["O", 0.476, 0.9537, 0.9438], ["N", 0.3455, 0.4843, 0.5892], ["O", 0.3432, 0.3605, 0.481], ["O", 0.4357, 0.8383, 0.5859], ["Al", 0.6159, 0.5769, 0.5293], ["O", 0.018, 0.3996, 0.8791], ["O", 0.9138, 0.737, 0.8063], ["O", 0.7215, 0.9446, 0.9467], ["O", 0.7221, 0.4869, 0.5449], ["Hf", 0.3247, 0.569, 0.7705], ["O", 0.9373, 0.1893, 0.7998], ["N", 0.5185, 0.5057, 0.8747], ["Al", 0.6769, 0.2857, 0.9104], ["O", 0.7939, 0.3792, 0.7968], ["N", 0.4303, 0.0679, 0.6329], ["O", 0.8122, 0.2725, 0.8826], ["O", 0.7489, 0.1875, 0.5104], ["O", 0.1583, 0.7711, 0.736], ["Hf", 0.0895, 0.4577, 0.6948], ["Hf", 0.3887, 0.6563, 0.5992], ["Hf", 0.8685, 0.6174, 0.6735], ["O", 0.3737, 0.4692, 0.7185], ["O", 0.2743, 0.7493, 0.6471], ["N", 0.8971, 0.3841, 0.4909], ["O", 0.456, 0.2963, 0.6628], ["O", 0.0822, 0.1572, 0.4873], ["N", 0.0065, 0.8372, 0.5799], ["Hf", 0.5669, 0.8211, 0.5426], ["Hf", 0.1282, 0.0573, 0.92], ["N", 0.2687, 0.9959, 0.688], ["Hf", 0.4038, 0.3759, 0.5417], ["Al", 0.3074, 0.8632, 0.5432], ["O", 0.8587, 0.7451, 0.6305], ["Hf", 0.0636, 0.6643, 0.7797], ["O", 0.0692, 0.8555, 0.6724], ["Hf", 0.7797, 0.7457, 0.7645], ["N", 0.7857, 0.2703, 0.7027], ["Al", 0.8199, 0.2587, 0.8258], ["O", 0.1377, 0.6732, 0.975], ["O", 0.2206, 0.4537, 0.6552], ["O", 0.0886, 0.5477, 0.5786], ["Hf", 0.0928, 0.692, 0.5478], ["Hf", 0.9549, 0.2431, 0.5248], ["O", 0.7523, 0.5821, 0.7753], ["Al", 0.5837, 0.1357, 0.8395], ["N", 0.4988, 0.2428, 0.5603], ["O", 0.7071, 0.7562, 0.8888], ["O", 0.9097, 0.4574, 0.6972], ["N", 0.0265, 0.0856, 0.7114], ["O", 0.6752, 0.7902, 0.717], ["O", 0.2624, 0.7209, 0.5593], ["O", 0.5743, 0.2632, 0.8718], ["O", 0.3851, 0.6612, 0.8209], ["O", 0.5118, 0.8027, 0.8605], ["O", 0.7658, 0.6269, 0.9534], ["O", 0.8841, 0.8434, 0.9908], ["Hf", 0.8855, 0.4807, 0.5585], ["O", 0.7405, 0.8531, 0.559], ["O", 0.7405, 0.09, 0.5837], ["Hf", 0.4026, 0.9115, 0.8856], ["O", 0.8081, 0.9262, 0.8427], ["O", 0.6271, 0.1705, 0.9467], ["O", 0.848, 0.9171, 0.48], ["O", 0.1645, 0.5485, 0.7398], ["O", 0.6818, 0.4184, 0.9348], ["O", 0.9831, 0.5194, 0.7976], ["O", 0.4188, 0.8516, 0.5045], ["O", 0.264, 0.0382, 0.8825], ["O", 0.1673, 0.1229, 0.9786], ["O", 0.8444, 0.3064, 0.5746], ["Al", 0.3997, 0.101, 0.7681], ["Al", 0.9639, 0.859, 0.6361], ["Hf", 0.7365, 0.4208, 0.7367], ["N", 0.9361, 0.0663, 0.5441], ["Hf", 0.3914, 0.4507, 0.6563], ["Hf", 0.6065, 0.9613, 0.7176], ["O", 0.874, 0.9734, 0.6427], ["O", 0.3451, 0.2335, 0.7402], ["O", 0.4798, 0.957, 0.7677], ["O", 0.7049, 0.5691, 0.6943], ["Hf", 0.0925, 0.1943, 0.7648], ["N", 0.219, 0.0647, 0.7742], ["Hf", 0.8496, 0.3436, 0.6465], ["N", 0.5865, 0.3516, 0.7342], ["O", 0.5242, 0.6676, 0.9399], ["O", 0.2882, 0.4014, 0.8678], ["Hf", 0.401, 0.6061, 0.9051]]}, "definitions": "The barrier for holes is the channel's valence edge less the insulator's, and that for electrons is the insulator's conduction edge less the channel's. By our own rule, the glass's valence edge passes over one filled level for every 20 anions, which in oxides usually puts it 0.2 to 0.7 eV under the highest, and with nitrogen can put it further. Its conduction edge passes over up to as many empty levels that are spread over fewer than ten atoms.", "run_times": ["r²SCAN and HSE06 on the channel's crystal in our DFT code (8 atoms): 28 s on 16 vCPUs (AMD EPYC).", "melt, quench and vibrations of the glass with PET-MAD, 6 runs (107 atoms): 1,385 to 3,462 s each on 4 vCPUs (AMD EPYC, Intel Xeon).", "r²SCAN relaxation of the glass in our DFT code, 6 runs (107 atoms): 176 to 462 s each on 16 vCPUs (AMD EPYC, Intel Xeon).", "levels of the glass in our DFT code, once with HSE06 and twice with dielectric-dependent PBE0, 6 runs (107 atoms): 370 to 725 s each on 16 vCPUs (AMD EPYC, Intel Xeon).", "melt and quench of the insulator on the channel with PET-MAD, 10 runs (249 atoms): 1,075 to 2,695 s each on 16 vCPUs (AMD EPYC, Intel Xeon).", "r²SCAN relaxation of the stack in our DFT code, 10 runs (249 atoms): 349 to 928 s each on 16 vCPUs (AMD EPYC, Intel Xeon)."]}